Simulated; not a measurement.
{"formula": "Sr5SnSe6", "space_group": "C2/m", "property": "Seebeck coefficient against doping and temperature", "of": {"carriers": "holes"}, "method": {"name": "Boltzmann equation at a constant relaxation time, on r²SCAN's bands with spin–orbit coupling and without rVV10", "program": "The DFT code and BoltzTraP2 26.3.1", "known_error": "In our only tests with gaps over 1 eV in r²SCAN, on three oxides and TiCoSb, whose gaps reach 2.2 eV, it fell short of all 14 measured coefficients, typically by a third."}, "notes": ["BoltzTraP2 interpolated the bands from 436 k-points that symmetry leaves distinct, and misses further points near the edges by about 2 meV.", "Each mass is that of one parabolic band with as many holes and the same conductivity or Seebeck coefficient.", "The values without an axis are for grains of all orientations side by side. In so low a symmetry the axes are the conductivity's principal ones, which are found anew at each doping and temperature.", "While one sign of carrier conducts, the coefficient depends on how the relaxation time changes with energy, and not on its length. The second set of values has scattering in proportion to the density of states, which in doped crystals missed measurements by more, nearly always falling short, and sometimes had the wrong sign.", "The highest power factor is sought among the dopings of 10¹⁷ to 10²¹ per cm³ that give the coefficient the carriers' own sign, and leave the Fermi level within 0.5 eV of the gap.", "Doping only moves the Fermi level in the static crystal's bands, which is crude at 10²¹ per cm³. Phonon drag and polarons are left out, and whether the crystal can be so doped or so heated isn't calculated.", "The remaining notes are on the crystal's structure and ground state.", "The gap in r²SCAN+rVV10 is typically 20 to 30% too narrow, by our tests."], "values": {"net_doping_per_cm3": [1e+18, 1e+19, 1e+20, 1e+21], "seebeck_coefficient_microvolt_per_K": {"300 K": [688, 490, 295, 110], "600 K": [739, 540, 342, 138], "900 K": [750, 552, 353, 145]}, "seebeck_coefficient_with_scattering_by_density_of_states_microvolt_per_K": {"300 K": [608, 411, 226, 90], "600 K": [733, 535, 340, 168], "900 K": [797, 599, 402, 217]}, "seebeck_coefficient_by_axis_microvolt_per_K": {"best conducting": {"300 K": [673, 475, 280, 94], "600 K": [725, 527, 328, 125], "900 K": [740, 542, 343, 136]}, "second": {"300 K": [725, 527, 330, 131], "600 K": [757, 558, 359, 150], "900 K": [761, 563, 363, 152]}, "third": {"300 K": [676, 478, 284, 111], "600 K": [738, 540, 342, 141], "900 K": [753, 554, 355, 149]}}, "conductivity_over_relaxation_time_1e18_per_ohm_m_s": {"300 K": [0.01, 0.1, 1.0, 8.8], "600 K": [0.0078, 0.078, 0.77, 6.8], "900 K": [0.0062, 0.062, 0.62, 5.4]}, "conductivity_over_relaxation_time_by_axis_1e18_per_ohm_m_s": {"best conducting": {"300 K": [0.016, 0.16, 1.5, 12], "600 K": [0.011, 0.11, 1.1, 8.9], "900 K": [0.0082, 0.082, 0.8, 6.8]}, "second": {"300 K": [0.0087, 0.088, 0.89, 9.6], "600 K": [0.0083, 0.083, 0.83, 7.9], "900 K": [0.0071, 0.071, 0.71, 6.5]}, "third": {"300 K": [0.0058, 0.057, 0.56, 4.5], "600 K": [0.0042, 0.042, 0.42, 3.7], "900 K": [0.0034, 0.034, 0.33, 3.0]}}, "fermi_level_below_the_valence_band_top_eV": {"300 K": [-0.14, -0.08, -0.01, 0.07], "600 K": [-0.34, -0.22, -0.1, 0.04], "900 K": [-0.55, -0.37, -0.19, 0.01]}, "conductivity_mass_in_electron_masses": {"300 K": [2.8, 2.8, 2.8, 3.2], "600 K": [3.6, 3.6, 3.7, 4.1], "900 K": [4.5, 4.5, 4.6, 5.2]}, "seebeck_mass_in_electron_masses": {"300 K": [4.5, 4.5, 4.6, 4.1], "600 K": [3.3, 3.3, 3.3, 2.7], "900 K": [2.4, 2.4, 2.4, 1.9]}, "highest_power_factor_over_relaxation_time_1e10_W_per_m_K2_s": {"300 K": 13, "600 K": 15, "900 K": 13}, "doping_at_that_power_factor_per_cm3": {"300 K": 5e+20, "600 K": 5e+20, "900 K": 6e+20}, "seebeck_coefficient_at_that_power_factor_microvolt_per_K": {"300 K": 171, "600 K": 194, "900 K": 199}, "gap_of_these_bands_eV": 2.33}, "structure": {"cell": {"a": 7.608, "b": 13.177, "c": 7.607, "beta": 109.46}, "sites": [["Sr", "2a", 0, 0, 0], ["Sr", "4g", 0, 0.3343, 0], ["Sr", "4h", 0, 0.1669, 0.5], ["Sn", "2d", 0, 0.5, 0.5], ["Se", "4i", 0.2522, 0, 0.7477], ["Se", "8j", 0.2479, 0.3349, 0.7483]], "relaxed_in": "r²SCAN+rVV10", "starting_structure": "a calculated one from the Alexandria database"}, "ground_state": {"method": "r²SCAN+rVV10", "program": "dft", "energy_above_hull_meV_per_atom": 24, "magnetic_order": "none"}, "notes_on_the_results": {"notes": ["The bands have a gap of 2.33 eV, against a gap of 2.35 eV without spin–orbit coupling.", "Within 0.3 eV of their top, the valence bands have maxima at the zone-boundary point k = (0, 0, 0.5) (one valley). Here k is in the reciprocal axes of the conventional cell. Valleys with a barrier of under 15 meV between them count as one."]}, "run_times": {"this_property": ["r²SCAN single point, 2 runs (12 atoms): 10 s (3×3×3 k-mesh) and 20 s (5×5×5 k-mesh) on 4 vCPUs (AMD EPYC).", "r²SCAN single point with band energies, 2 runs (12 atoms, 3×3×3 k-mesh): 9 s (bands at 61 k-points) and 12 s (bands at 73 k-points) on 16 vCPUs (AMD EPYC).", "r²SCAN single point with band energies (12 atoms, 3×3×3 k-mesh, bands at 15 k-points): 14 s on 4 vCPUs (AMD EPYC).", "r²SCAN+SOC single point with band energies, 4 runs (12 atoms, 3×3×3 k-mesh): from 17 s (bands at 39 k-points) to 2.0 min (bands at 182 k-points) on 16 vCPUs, summing to 3.9 min.", "BoltzTraP2, band interpolation and Boltzmann transport (12 atoms, 10 bands, 436 irreducible k-points): 4 s on 4 vCPUs (AMD EPYC).", "BoltzTraP2, band interpolation and search for valleys (12 atoms, 10 bands, 436 irreducible k-points): 3 s on 4 vCPUs (AMD EPYC).", "Together these used 71 vCPU-minutes."]}}